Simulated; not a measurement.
{"formula": "KMgGaF6", "space_group": "Imma", "property": "orbital make-up of the electronic states", "method": {"name": "r²SCAN, with Löwdin's projections of the states", "program": "our DFT code", "known_error": "In our tests on 61 crystals, our DFT code and VASP agreed within 0.05 eV on a centre and 1 point on a share nine times in ten, but another choice of orbitals often changes a share by 10 to 60% of itself, and typically moves a centre by 0.1 eV, or by 0.3 for an early metal's d and 0.7 for a metal's p."}, "notes": ["Our DFT code projects the states on free atoms' orbitals, made orthogonal by Löwdin's method, and our own script averages over energy, so counts and shares are approximate.", "A shell's centre is the mean energy of the middle 80% of its filled states, over all its element's atoms, and its marks are the means around their 10% and 90% points. Its count includes its share of the bonds, so a formally empty shell has one too.", "What a shell has below the lowest energy that is counted, as in the 2s bands of N, O and F, is left out, so its count can be short.", "Energies are from the valence-band top, and states are counted down to −12 eV, or −17 for K 3p and Ga 4s. A shell may have gaps between its marks, so its centre is a mean and needn't be a level. Weight in a distant band can pull a mark far out, and the centre too.", "The shares of the highest filled and the lowest empty state are means over any states that are degenerate with them. Those within 0.3 eV can differ, since a flatter band nearby can outweigh that state.", "The remaining notes are on the crystal's structure and ground state.", "The gap of a halide in r²SCAN is typically 25 to 35% too narrow, by our tests."], "caution": "Some of these results are doubtful; see the notes after them.", "structure": {"cell": {"a": 7.093, "b": 7.223, "c": 10.174}, "sites": [["K", "4e", 0, 0.25, 0.591], ["Mg", "4c", 0.25, 0.25, 0.25], ["Ga", "4a", 0, 0, 0], ["F", "4e", 0, 0.25, 0.3251], ["F", "4e", 0, 0.25, 0.9357], ["F", "16j", 0.1906, 0.051, 0.1214]], "relaxed_in": "r²SCAN", "starting_structure": "a calculated one from the Alexandria database"}, "values": {"filled_shells": {"K 3p": {"electrons_per_atom": 6.0, "centre_eV": -10.31, "lower_mark_eV": -10.4, "upper_mark_eV": -10.3}, "Ga 4s": {"electrons_per_atom": 0.4, "centre_eV": -5.36, "lower_mark_eV": -5.8, "upper_mark_eV": -3.9}, "Ga 4p": {"electrons_per_atom": 0.6, "centre_eV": -3.23, "lower_mark_eV": -4.5, "upper_mark_eV": -1.9}, "F 2p": {"electrons_per_atom": 5.7, "centre_eV": -1.61, "lower_mark_eV": -3.7, "upper_mark_eV": -0.4}}, "shares_within_0.3_eV_of_the_valence_band_top_percent": {"F 2p": 99, "the rest": 1}, "shares_within_0.3_eV_of_the_conduction_band_bottom_percent": {"Ga 4s": 20, "F 2p": 6, "Ga 4p": 1, "the rest": 74}, "shares_of_the_highest_filled_state_percent": {"F 2p": 99, "the rest": 1}, "shares_of_the_lowest_empty_state_percent": {"Ga 4s": 18, "F 2p": 4, "the rest": 77}}, "ground_state": {"method": "r²SCAN", "program": "our DFT code", "energy_above_hull_meV_per_atom": 19, "magnetic_order": "none"}, "notes_on_the_results": {"notes": ["The highest energy at which K 3p holds most of the states is −10.25 eV, and the next band begins 4.35 eV above that.", "The rest of the states lies in shells that aren't named, such as most elements' outer s, or in no orbital, as between the atoms. At the conduction-band bottom it is so large that the named shells are a poor description. Most metals' empty p shells aren't projected on, so their neighbours' counts and shares take in part of that weight."]}, "run_times": {"this_property": ["Our DFT code, r²SCAN single point with density of states (18 atoms, 5×5×5 k-mesh, 11×11×11 k-mesh for the density of states): 16 s on 16 vCPUs (AMD EPYC)."]}}